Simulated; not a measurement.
{"material": "amorphous TiO₂", "defect": "interstitial Co", "method": "These results are calculated by density functional theory, in the hybrid HSE06 unless a key names another functional. The film is modelled by 6 periodic cells, with no surface, which were chosen from 8 for a low energy and a wide gap. First the learned potential PET-MAD-S 1.6 quenched them from the melt at about 50 K/ps, with springs to keep hot anions from pairing. r²SCAN then aged each by keeping whichever of over 100 local disturbances lowered it, and r²SCAN+rVV10 relaxed it to zero stress. Plain r²SCAN then relaxed its atoms once more. Each site is a random hollow of a cell. The film only relaxes about the defect, and isn't melted or annealed with it, so an impurity that was there during growth may be bonded otherwise. The search can move the defect by a bond or more, and to another place at each charge. Our plane-wave PAW DFT code relaxed each charge at fixed volume and spin, first in r²SCAN (500 eV) from distorted starts and from the neighbouring charges' structures, and then in HSE06 (450 eV) from the best of those, and at some sites also from the bond that two holes make in the cell with nothing added, at Γ. Spin–orbit coupling and zero-point motion are left out. Charged cells have Kumagai and Oba's correction, and vertical levels that of Gake et al., both in our own code, with the film's dielectric constants from perturbation theory in r²SCAN, at Γ in one to three of its cells. A carrier that is trapped away from the defect gets a point charge of its own, even in a neutral cell. Where such a neutral has one pair and no spin, the defect's point charge is shifted by the dipole of the ions' moves. With a distant carrier the correction is rough, and can be off by more than the error stated below.", "known_error": "In our tests, mostly on vacancies, H and main-group guests in oxides and nitrides, a site's thermodynamic level in HSE06 moved by 0.05 eV in VASP at the same structures (root mean square), by 0.2 in a cell four times as large, and by 0.2 with 60% more starts, which moved a mean of six sites by 0.1. Most hardly moved, and a few by 1 eV or more. Those starts moved HSE06's vertical levels by 0.4 eV, and formation energies in both HSE06 and r²SCAN by 0.2, apart from two sites in Si₃N₄. Where we compared them, HSE06's gaps of such cells lay from about 1.5 eV under measured ones (SiO₂ and AlN) to about 1 over (Nb₂O₅), so whether a level near an edge is in a real film's gap isn't settled.", "check_against_measurements": "In HSE06, eleven vertical levels in amorphous oxides were 0.9 eV from measured absorption, photoemission and detrapping energies (root mean square), which misses our bar of 0.6, though an absorption also has the attraction that these leave out. The error in a change was 1.2 eV, against 2.1 for predicting none. HSE06's thermodynamic levels in two silicate glasses failed against redox potentials in melts: under 80% of pairs were in order, and changes were worse than predicting none. A melt compensates each charge and these cells don't, and the errors follow the defect's charge, by about 1 eV for each unit.", "definitions": "A level is the Fermi level at which two relaxed charges are equal in energy, whatever barrier lies between them. A vertical level keeps the atoms of its first charge, and has no attraction between electron and hole. Each method's edges are its own highest filled and lowest empty levels of the same cell with nothing added. They can be tail states, and they and the film's own traps can lie on the miscoordinated atoms that a fast quench leaves. U is the level at which a charge gains an electron less that at which it loses one. It is given only at sites where every carrier is on or beside the defect, and the spin on the Co changes in both steps with no bond between anions made or broken, so its mean needn't be the difference of the mean levels. A carrier counts as spread if under about half of it lies in a sphere of 15 atoms' volume. So small a cell can't hold a shallow, hydrogen-like state. A state with no unpaired electron is spin-restricted. Each method has its own state of each charge, which is the lowest that it found before any correction, except that one with a spread carrier has to be 0.7 eV lower to count, and one with a carrier trapped elsewhere 0.5 eV. Charges that weren't tried can be lower, as the film itself can trap further carriers. A bond is any contact within 0.45 Å of the covalent radii's sum that no third atom bridges at over 80°. But two cations, or two anions, that have two N or O neighbours in common count as bonded only if they share a filled orbital near the gap. Formation energies have the Fermi level at the method's own valence edge, and exchange atoms with fcc Co. They leave out what the glass itself gained, where undoing the defect shows a gain. If the Co held all the change, its formal valence would be the charge.", "charges_tried": ["+4", "+3", "+2", "+1", "0"], "sites": 6, "levels": [{"charges": "+4/+3", "above_valence_edge_in_hse06_ev": {"mean": 1.7, "standard_deviation": 0.32, "sites": 6}, "below_conduction_edge_in_hse06_ev": {"mean": 2.54, "standard_deviation": 0.34, "sites": 6}, "above_valence_edge_by_site_in_hse06_ev": [1.35, 1.89, 1.51, 1.42, 2.18, 1.83], "above_valence_edge_in_r2scan_ev": {"mean": 0.44, "standard_deviation": 0.26, "sites": 6}, "notes_on_hse06": ["At all 6 sites a carrier lies mainly on the film's atoms beyond the defect's first neighbours at charge +4, in a trap that the film has anyway or that the defect made."]}, {"charges": "+3/+2", "above_valence_edge_in_hse06_ev": {"mean": 1.41, "standard_deviation": 0.1, "sites": 6}, "below_conduction_edge_in_hse06_ev": {"mean": 2.83, "standard_deviation": 0.09, "sites": 6}, "above_valence_edge_by_site_in_hse06_ev": [1.5, 1.43, 1.36, 1.55, 1.35, 1.28], "above_valence_edge_in_r2scan_ev": {"mean": 1.06, "standard_deviation": 0.17, "sites": 6}}, {"charges": "+2/+1", "above_valence_edge_in_hse06_ev": {"mean": 3.55, "standard_deviation": 0.15, "sites": 6}, "below_conduction_edge_in_hse06_ev": {"mean": 0.7, "standard_deviation": 0.17, "sites": 6}, "above_valence_edge_by_site_in_hse06_ev": [3.39, 3.51, 3.47, 3.75, 3.46, 3.7], "above_valence_edge_where_all_carriers_are_on_or_beside_the_defect_in_hse06_ev": {"mean": 3.6, "standard_deviation": 0.14, "sites": 4}, "above_valence_edge_in_r2scan_ev": {"mean": 2.52, "standard_deviation": 0.2, "sites": 6}, "notes_on_hse06": ["At 2 of the 6 sites a carrier lies mainly on the film's atoms beyond the defect's first neighbours at charge +1, in a trap that the film has anyway or that the defect made."]}, {"charges": "+1/0", "above_valence_edge_in_hse06_ev": {"mean": 3.56, "standard_deviation": 0.2, "sites": 6}, "below_conduction_edge_in_hse06_ev": {"mean": 0.68, "standard_deviation": 0.18, "sites": 6}, "above_valence_edge_by_site_in_hse06_ev": [3.88, 3.56, 3.65, 3.3, 3.52, 3.46], "above_valence_edge_in_r2scan_ev": {"mean": 2.85, "standard_deviation": 0.01, "sites": 6}, "notes_on_hse06": ["At 4 of the 6 sites a carrier lies mainly on the film's atoms beyond the defect's first neighbours at charge 0, in a trap that the film has anyway or that the defect made.", "At 2 of the 6 sites a carrier lies mainly on the film's atoms beyond the defect's first neighbours at charge +1 and 0, in a trap that the film has anyway or that the defect made."]}, {"charges": "+4/+2", "above_valence_edge_in_hse06_ev": {"mean": 1.55, "standard_deviation": 0.13, "sites": 6}, "below_conduction_edge_in_hse06_ev": {"mean": 2.69, "standard_deviation": 0.15, "sites": 6}, "above_valence_edge_by_site_in_hse06_ev": [1.43, 1.66, 1.43, 1.49, 1.76, 1.56], "above_valence_edge_in_r2scan_ev": {"mean": 0.75, "standard_deviation": 0.15, "sites": 6}, "notes_on_hse06": ["At all 6 sites a carrier lies mainly on the film's atoms beyond the defect's first neighbours at charge +4, in a trap that the film has anyway or that the defect made."]}, {"charges": "+2/0", "above_valence_edge_in_hse06_ev": {"mean": 3.55, "standard_deviation": 0.05, "sites": 6}, "below_conduction_edge_in_hse06_ev": {"mean": 0.69, "standard_deviation": 0.05, "sites": 6}, "above_valence_edge_by_site_in_hse06_ev": [3.63, 3.53, 3.56, 3.52, 3.49, 3.58], "above_valence_edge_in_r2scan_ev": {"mean": 2.68, "standard_deviation": 0.1, "sites": 6}, "notes_on_hse06": ["At all 6 sites a carrier lies mainly on the film's atoms beyond the defect's first neighbours at charge 0, in a trap that the film has anyway or that the defect made."]}], "vertical_levels": [{"from_charge": "+3", "to_charge": "+2", "above_valence_edge_in_hse06_ev": {"mean": 2.49, "standard_deviation": 0.15, "sites": 6}, "below_conduction_edge_in_hse06_ev": {"mean": 1.75, "standard_deviation": 0.18, "sites": 6}, "above_valence_edge_by_site_in_hse06_ev": [2.35, 2.43, 2.4, 2.67, 2.39, 2.69]}, {"from_charge": "+2", "to_charge": "+3", "above_valence_edge_in_hse06_ev": {"mean": 0.21, "standard_deviation": 0.23, "sites": 6}, "below_conduction_edge_in_hse06_ev": {"mean": 4.03, "standard_deviation": 0.21, "sites": 6}, "above_valence_edge_by_site_in_hse06_ev": [0.57, 0.23, 0.33, -0.03, 0.21, -0.05], "notes_on_hse06": ["At 2 of the 6 sites it lies within the valence band."]}, {"from_charge": "+1", "to_charge": "+2", "above_valence_edge_in_hse06_ev": {"mean": 2.53, "standard_deviation": 0.09, "sites": 4}, "below_conduction_edge_in_hse06_ev": {"mean": 1.69, "standard_deviation": 0.09, "sites": 4}, "above_valence_edge_by_site_in_hse06_ev": [null, 2.51, null, 2.66, 2.54, 2.43], "notes_on_hse06": ["At 2 of the 6 sites there is no value, as a carrier lay away from the defect, the orbital nearest the gap wasn't the defect's, the changed state wasn't found on it, or a calculation failed. Any mean leaves such sites out."]}], "u_by_charge_in_hse06_ev": {"+2": {"mean": 2.2, "standard_deviation": 0.16, "sites": 4}}, "states_in_hse06": [{"charge": "+4", "sites_by_where_its_carriers_lie": {"some trapped elsewhere in the film": 6}, "sites_where_it_is_the_lowest_of_the_charges_tried_somewhere_in_the_gap": 6, "sites_by_unpaired_electrons": {"3": 6}, "sites_by_element_with_most_spin": {"Co": 6}, "sites_with_a_new_bond_between_anions": {"O–O": 6}, "spin_on_the_added_Co_where_the_state_has_unpaired_electrons": {"mean": 2.73, "standard_deviation": 0.02, "sites": 6}, "bonds_of_the_added_Co": {"O": {"mean_number": 5.2, "mean_length_angstrom": 2.09}}, "formation_energy_in_r2scan_ev": {"mean": -5.61, "standard_deviation": 0.35, "sites": 6}}, {"charge": "+3", "sites_by_where_its_carriers_lie": {"on or beside the defect": 6}, "sites_where_it_is_the_lowest_of_the_charges_tried_somewhere_in_the_gap": 2, "sites_by_unpaired_electrons": {"4": 6}, "sites_by_element_with_most_spin": {"Co": 6}, "spin_on_the_added_Co_where_the_state_has_unpaired_electrons": {"mean": 3.14, "standard_deviation": 0.03, "sites": 6}, "bonds_of_the_added_Co": {"O": {"mean_number": 4.7, "mean_length_angstrom": 1.93}}, "formation_energy_in_r2scan_ev": {"mean": -5.17, "standard_deviation": 0.37, "sites": 6}}, {"charge": "+2", "sites_by_where_its_carriers_lie": {"on or beside the defect": 6}, "sites_where_it_is_the_lowest_of_the_charges_tried_somewhere_in_the_gap": 6, "sites_by_unpaired_electrons": {"3": 6}, "sites_by_element_with_most_spin": {"Co": 6}, "spin_on_the_added_Co_where_the_state_has_unpaired_electrons": {"mean": 2.72, "standard_deviation": 0.02, "sites": 6}, "bonds_of_the_added_Co": {"O": {"mean_number": 5.2, "mean_length_angstrom": 2.08}}, "formation_energy_in_r2scan_ev": {"mean": -4.11, "standard_deviation": 0.32, "sites": 6}}, {"charge": "+1", "sites_by_where_its_carriers_lie": {"on or beside the defect": 4, "some trapped elsewhere in the film": 2}, "sites_where_it_is_the_lowest_of_the_charges_tried_somewhere_in_the_gap": 4, "sites_by_unpaired_electrons": {"2": 4, "4": 2}, "sites_by_element_with_most_spin": {"Co": 6}, "the_guests_spin_and_bonds_are_of": "the 4 of these sites with no carrier elsewhere", "spin_on_the_added_Co_where_the_state_has_unpaired_electrons": {"mean": 2.25, "standard_deviation": 0.21, "sites": 4}, "bonds_of_the_added_Co": {"O": {"mean_number": 3.8, "mean_length_angstrom": 2.03}, "Ti": {"mean_number": 0.2, "mean_length_angstrom": 2.45}}, "formation_energy_in_r2scan_ev": {"mean": -1.59, "standard_deviation": 0.2, "sites": 6}}, {"charge": "0", "sites_by_where_its_carriers_lie": {"some trapped elsewhere in the film": 6}, "sites_where_it_is_the_lowest_of_the_charges_tried_somewhere_in_the_gap": 6, "sites_by_unpaired_electrons": {"1": 6}, "sites_by_element_with_most_spin": {"Co": 6}, "spin_on_the_added_Co_where_the_state_has_unpaired_electrons": {"mean": 2.45, "standard_deviation": 0.18, "sites": 6}, "bonds_of_the_added_Co": {"O": {"mean_number": 4.5, "mean_length_angstrom": 2.05}, "Ti": {"mean_number": 0.2, "mean_length_angstrom": 2.53}}, "formation_energy_in_r2scan_ev": {"mean": 1.26, "standard_deviation": 0.2, "sites": 6}}], "film": {"cells": 6, "atoms_in_a_cell": {"O": 72, "Ti": 36}, "atoms_of_all_its_cells_by_number_of_bonds_in_r2scan": {"O": {"2": 92, "3": 292, "4": 48}, "Ti": {"4": 3, "5": 57, "6": 137, "7": 19}}, "density_in_r2scan_rvv10_g_per_cm3": 3.85, "static_dielectric_constant_in_r2scan": 33.0, "electronic_dielectric_constant_in_r2scan": 5.6, "gap_in_hse06_ev": 4.24, "gap_in_r2scan_ev": 2.98, "cells_found_to_trap_one_hole_stably_with_nothing_added_in_hse06": "6 of 6", "level_of_that_hole_above_valence_edge_in_hse06_ev": {"mean": 1.12, "standard_deviation": 0.08, "sites": 6}, "cells_found_to_trap_one_electron_stably_with_nothing_added_in_hse06": "6 of 6", "level_of_that_electron_above_valence_edge_in_hse06_ev": {"mean": 3.54, "standard_deviation": 0.08, "sites": 6}}, "run_times": ["a batch of r²SCAN relaxations in our DFT code, 157 runs (108 to 109 atoms): 12 to 1,202 s each on 16 vCPUs (AMD EPYC, Intel Xeon).", "a batch of HSE06 relaxations in our DFT code, 51 runs (108 to 109 atoms): 41 to 2,100 s each on 16 vCPUs (AMD EPYC, Intel Xeon).", "a batch of HSE06 single points in our DFT code, 6 runs (109 atoms): 286 to 497 s each on 16 vCPUs (AMD EPYC).", "a further HSE06 relaxation in our DFT code, 10 runs (109 atoms): 233 to 566 s each on 16 vCPUs (Intel Xeon).", "a further HSE06 relaxation in our DFT code, 5 runs (109 atoms): 461 to 1,174 s each on 8 vCPUs (Intel Xeon).", "a further r²SCAN relaxation in our DFT code, 6 runs (109 atoms): 42 to 75 s each on 16 vCPUs (Intel Xeon).", "a further r²SCAN relaxation in our DFT code, 2 runs (109 atoms): 79 to 209 s each on 5 vCPUs (Intel Xeon).", "a further r²SCAN relaxation in our DFT code (109 atoms): 144 s on 6 vCPUs (Intel Xeon)."]}